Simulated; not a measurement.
{"formula": "CsBrF", "space_group": "I4/mmm", "property": "effective masses", "method": {"name": "r²SCAN+rVV10 without spin–orbit coupling or phonons, as the bare bands' conductivity masses, averaged over each edge's carriers at 300 K", "program": "The DFT code and BoltzTraP2 26.3.1", "known_error": "We have no test on bands as narrow as its holes', whose masses depend strongly on the functional, and whose real carriers often hop as small polarons, while in our tests the electrons' masses of 12 semiconductors were 8% off HSE06's."}, "notes": ["A carrier's mass is the harmonic mean over directions.", "The distance to the next band is the least at one k-point, among the states within 0.1 eV of the edge.", "Values are capped at 50 mₑ. A heavier mass is only rough, and the interpolation's noise can make it far too light.", "Coordinates of k are in the reciprocal axes of the conventional cell.", "The remaining notes are on the crystal's structure and ground state.", "The gap of a halide in r²SCAN+rVV10 is typically 25 to 35% too narrow, by our tests."], "structure": {"cell": {"a": 4.238, "c": 19.89}, "sites": [["Cs", "4e", 0, 0, 0.1697], ["Br", "4e", 0, 0, 0.44], ["F", "4e", 0, 0, 0.3158]], "relaxed_in": "r²SCAN+rVV10", "starting_structure": "a calculated one from the Materials Project"}, "values": {"electron_mass_mₑ": 2.1, "electron_masses_by_direction_mₑ": {"in the ab plane": 3.4, "along c": 1.2}, "electron_density_of_states_mass_mₑ": 2.0, "effective_density_of_conduction_states_at_300_K_per_cm3": 7.2e+19, "conduction_bottom_at": "zone-boundary point k = (0, 0, 1)", "distance_to_the_next_conduction_band_eV": 2.48, "hole_mass_mₑ": 3.1, "hole_masses_by_direction_mₑ": {"in the ab plane": 2.1, "along c": "over 50"}, "hole_density_of_states_mass_mₑ": 9.5, "effective_density_of_valence_states_at_300_K_per_cm3": 7.3e+20, "valence_top_at": "zone-boundary point k = (0.5, 0, 0.5)", "distance_to_the_next_valence_band_eV": 0.0}, "ground_state": {"method": "r²SCAN+rVV10", "program": "dft", "energy_above_hull_meV_per_atom": 0, "magnetic_order": "none"}, "notes_on_the_results": {"notes": ["Holes, whose edge lies at the zone-boundary point k = (0.5, 0, 0.5): 2.06 mₑ in the ab plane and 100 along c, with a harmonic mean of 3.06. Their density-of-states mass, with all bands and valleys, is 9.49 mₑ. At the edge's own wavevector, the next band lies 0.56 eV lower. Among the states within 0.1 eV of the edge, that vertical distance falls to zero."]}, "run_times": {"this_property": ["r²SCAN+rVV10 single point with band energies, 3 runs (6 atoms, 64 k-points): from 8 s (bands at 48 k-points) to 11 s (bands at 124 k-points) on 4 vCPUs, summing to 27 s.", "r²SCAN+rVV10 single point with band energies, 3 runs (6 atoms, 64 k-points): from 7 s (bands at 187 k-points) to 9 s (bands at 320 k-points) on 16 vCPUs (AMD EPYC), summing to 24 s.", "BoltzTraP2, band interpolation and Boltzmann transport (6 atoms, 3 bands, 319 irreducible k-points): 5 s on 4 vCPUs (AMD EPYC).", "Together these used 8.5 vCPU-minutes."]}}